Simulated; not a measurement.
{"formula": "Cr4Rh3Ir2", "space_group": "C2/m", "property": "plasma frequency and Fermi velocity", "method": {"name": "r²SCAN", "program": "The DFT code and BoltzTraP2 26.3.1", "known_error": "In our tests on 28 metals, its plasma frequencies missed the measured ones by 13% in the median and were mostly too high, most of all in the magnets Fe and FeSn, at 1.7 and 2.6 times the measured."}, "notes": ["BoltzTraP2 interpolated the bands from 13952 irreducible k-points. The sums over the Fermi surface are at 300 K, without spin–orbit coupling. The plasma frequency is Drude's, unscreened. All electrons are taken to have one mean free path λ, which isn't calculated. Correlations that make electrons heavier are left out.", "These are the figures of the magnetic order that is given, and can change much with that order.", "The remaining notes are on the crystal's structure and ground state.", "r²SCAN puts the magnetic metals Cr, Fe and Co too low in energy beside many of their compounds, so one that has been made can seem unstable, most of all where that element is among its competing phases.", "r²SCAN can give a metal moments that are too large, or that the real one lacks, and can choose the wrong order.", "r²SCAN's large moments on Cr made several metals' volumes over 5% too large in our tests."], "structure": {"cell": {"a": 8.364, "b": 3.817, "c": 8.046, "beta": 107.25}, "sites": [["Cr", "4i", -0.0042, 0, 0.6711], ["Cr", "4i", 0.335, 0, 0.108], ["Rh", "2a", 0, 0, 0], ["Rh", "4i", 0.3341, 0, 0.4432], ["Ir", "4i", 0.3285, 0, 0.7762]], "relaxed_in": "r²SCAN", "starting_structure": "a calculated one from the Alexandria database"}, "values": {"plasma_frequency_eV": 2.99, "rms_fermi_velocity_1e5_m_per_s": 2.36, "resistivity_times_mean_free_path_1e-16_ohm_m2": 14.6, "lowest_plasma_frequency_eV": 2.53, "highest_plasma_frequency_eV": 3.66, "resistivity_times_mean_free_path_along_best_axis_1e-16_ohm_m2": 10.0, "resistivity_times_mean_free_path_along_worst_axis_1e-16_ohm_m2": 19.4}, "ground_state": {"method": "r²SCAN", "program": "dft", "energy_above_hull_meV_per_atom": 32, "magnetic_order": "antiferromagnetic"}, "notes_on_the_results": {"notes": ["The plasma frequency is 3.66 eV along b, 2.64 at 8° from a and 2.53 at 8° from the normal to the ab plane, with a root mean square of 2.99. On their own k-mesh, these sums have 0.83 states per eV and atom at the Fermi level.", "The resistivity times λ is 10.0 × 10⁻¹⁶ Ω m² along b, 18.3 at 11° from the normal to the bc plane and 19.4 at 11° from c, with a harmonic mean of 14.6."]}, "run_times": {"this_property": ["r²SCAN single point with band energies, 81 runs (18 atoms, 450 k-points, spin-polarised): from 35 s (bands at 82 k-points) to 3.3 min (bands at 306 k-points) on 16 vCPUs, summing to 2.1 h.", "BoltzTraP2, band interpolation and Boltzmann transport, 4 runs (18 atoms, 30 bands): from 7 s (82 irreducible k-points) to 23 s (1,828 irreducible k-points) on 4 vCPUs (AMD EPYC), summing to 48 s.", "BoltzTraP2, band interpolation and Boltzmann transport, 2 runs (18 atoms, 30 bands): 79 s (5,201 irreducible k-points) and 12 min (13,952 irreducible k-points) on 32 vCPUs.", "Together these used 41 vCPU-hours."]}}